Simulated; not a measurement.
{"formula": "Zr4WZn3", "space_group": "P4/mmm", "property": "Bader charges", "method": {"name": "r²SCAN, with Bader's analysis of the density", "program": "our DFT code", "known_error": "In our tests on over 100 crystals, our DFT code's and VASP's mean charges of an element differed by 0.01 e in the median, and by about 0.3 e at most, in perchlorates, where our DFT code's match a calculation with all the electrons."}, "notes": ["Sites are numbered by element in the order of the structure's list, and are given only where an element's atoms differ by 0.05 e or more.", "A Bader charge is not an oxidation state: in a salt it's usually smaller, and in an alloy it also counts how the atoms share the space.", "Our own script averages the atoms' charges, and gives any maximum of the density on a bond between two like atoms of a non-metal or metalloid to those atoms.", "Electrons between the atoms, as in an electride, count as an atom's unless the density has a maximum there.", "The values leave out spin–orbit coupling."], "values": {"mean_charges_e": {"Zr": 1.15, "W": -1.43, "Zn": -1.05}, "charges_of_unlike_sites_e": {"Zr1": 1.2, "Zr2": 1.09}, "mean_basin_volumes_Å3": {"Zr": 16.2, "W": 24.1, "Zn": 20.0}}, "structure": {"cell": {"a": 3.37, "c": 13.103}, "sites": [["Zr", "2g", 0, 0, 0.1214], ["Zr", "2g", 0, 0, 0.3747], ["W", "1c", 0.5, 0.5, 0], ["Zn", "1d", 0.5, 0.5, 0.5], ["Zn", "2h", 0.5, 0.5, 0.2503]], "relaxed_in": "r²SCAN", "starting_structure": "a calculated one from the Alexandria database"}, "ground_state": {"method": "r²SCAN", "program": "our DFT code", "energy_above_hull_meV_per_atom": 61, "magnetic_order": "none"}, "run_times": {"this_property": ["Our DFT code, r²SCAN single point with Bader charges (8 atoms, 576 k-points): 27 s on 4 vCPUs (AMD EPYC)."]}}